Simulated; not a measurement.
{"material": "amorphous Ti₃₈Si₃₄Ge₂₈ oxide", "family": "optical oxide films and glasses", "design": {"base": "Si", "second": "Ge", "second_percent": 28, "third": "Ti", "third_percent": 38, "fourth": null, "fourth_percent": 0}, "nominal_atomic_percent": {"Ge": 9.33, "O": 66.67, "Si": 11.33, "Ti": 12.67}, "method": "The learned potential PET-MAD-S 1.6 cooled 6 melts of about 98 atoms (starting temperature 3700 to 4300 K) at 82 to 95 K/ps, with its pressure corrected to DFT's, to 45% of their starting temperature, and then to 300 K in a few ps. r²SCAN+rVV10 then relaxed each glass's atoms and volume at 0 K. Springs kept the hot anions from pairing. So fast a quench leaves more disorder than a real glass has, and the composition may really crystallise or unmix. VASP then calculated the cells in r²SCAN+rVV10 at one k-point, without spin. A cell counts as relaxed if no force is over 0.15 eV/Å. A learned potential proposes how the ions follow a strain or a field, and directions in which it slides are pinned. That can leave one cell's modulus a fifth too high. The moduli are Voigt's averages, an upper bound. Neighbours are counted within 1.32 times the cation's usual distance to its three nearest anions, and their means are over the cations. The mean bond length averages each kind of bond's median. The formation energy is from the elements' crystals and molecules, whose runs had their own cutoff and k-meshes, with no correction. The electrons' responses are plain r²SCAN's. The spectrum is of independent electrons on a finer mesh, with the empty bands raised by HSE06's shift. Tauc's line is fitted where α is 30,000 to 200,000 per cm, and no gap is given where it ends well below the cells' lowest transitions. The index is at 633 nm, from ε∞ in a finite field, with that spectrum's dispersion.", "check_against_measurements": {"summary": "Against measurements on dense films and bulk glasses of oxides and oxynitrides, this method's mean error, and its root-mean-square error in a change, were: density 1% low and 5% (45 cases); Young's modulus 18% low and 21% (29 cases); index 1% high and 3% (34 cases); dielectric constant κ 3% low and 37% (76 cases); Tauc gap 13% low and 23% (31 cases, and 1 with no value). Over amorphous materials of all sorts, they were 1% high and 2% for 50 bond lengths, and 1% high and 13% for 53 coordination numbers. No formation energy or thermal conductivity was compared.", "properties": {"density": {"bar": "met", "least_change_taken_as_resolved": "12%"}, "Young's modulus": {"bar": "missed, with an error in a change of 21% (23% among films), against a bar of 11% and 64% for predicting no change", "least_change_taken_as_resolved": "26%"}, "refractive index": {"bar": "missed, with an error in a change of 4.1% among films, against a bar of 3.5% and 19% for predicting no change", "least_change_taken_as_resolved": "7%"}, "dielectric constant κ": {"bar": "missed, with an error in a change of 37% (45% among films), against a bar of 15% and 90% for predicting no change", "least_change_taken_as_resolved": "57%"}, "Tauc gap": {"bar": "missed, with an error in a change of 23%, against a bar of 9% and 39% for predicting no change", "least_change_taken_as_resolved": "26%"}, "mean bond length": {"bar": "missed, with an error in a change of 2.7% among films, against a bar of 2% and 22% for predicting no change", "least_change_taken_as_resolved": "4%"}, "mean coordination number": {"bar": "missed, with an error in a change of 13% (15% among films), against a bar of 10% and 69% for predicting no change", "least_change_taken_as_resolved": "17%"}}}, "density_g_per_cm3": {"mean": 3.162, "standard_error": 0.054, "cells": 6}, "youngs_modulus_gpa": {"mean": 63.403, "standard_error": 2.874, "cells": 6}, "refractive_index": {"mean": 1.79, "standard_error": 0.021, "cells": 4}, "static_dielectric_constant": {"mean": 7.969, "standard_error": 0.611, "cells": 4}, "tauc_gap_ev": {"mean": 4.767, "standard_error": 0.041, "cells": 4}, "mean_coordination": {"mean": 4.328, "standard_error": 0.058, "cells": 6}, "mean_bond_length_angstrom": {"mean": 1.748, "standard_error": 0.007, "cells": 6}, "formation_energy_ev_per_atom": {"mean": -2.712, "standard_error": 0.009, "cells": 6}, "reuss_lower_bound_on_youngs_modulus_gpa": 58.335, "neighbours": {"Ge": {"O": {"number": 4.073, "median_distance_angstrom": 1.749}}, "O": {"Ge": {"number": 0.574, "median_distance_angstrom": 1.749}, "Si": {"number": 0.682, "median_distance_angstrom": 1.624}, "Ti": {"number": 0.908, "median_distance_angstrom": 1.841}}, "Si": {"O": {"number": 4.03, "median_distance_angstrom": 1.624}}, "Ti": {"O": {"number": 4.784, "median_distance_angstrom": 1.841}}}, "spectrum": {"note": "Near and below the gap it includes the defect states that so fast a quench leaves.", "photon_energy_ev": [3.8, 4.3, 4.8, 5.3, 5.8, 6.3, 6.8, 7.3, 7.8], "epsilon_2": [0.003, 0.003, 0.052, 0.555, 1.783, 2.606, 2.665, 2.614, 2.676]}, "notes_on_the_results": {"remarks": ["HSE06's highest filled and lowest empty levels at Γ, which may be a defect's, lie 4.72, 3.91, 4.91, 4.63 eV apart in the cells. It puts the six levels on each side of the gap 1.28 eV further apart, on average, than r²SCAN does.", "Tauc's line is fitted to the cells' mean r²SCAN spectrum of independent electrons, raised by that much, where α is 30,000 to 200,000 cm⁻¹. α first reaches 10,000 cm⁻¹ at 4.90 eV and 100,000 cm⁻¹ at 5.45 eV.", "The cells' own indices are 1.821, 1.830, 1.760, 1.747, and those cells' mean density is 3.176 g/cm³."]}, "run_times": ["melt and quench on the learned potential PET-MAD-S 1.6 (with VASP's single points, to correct its pressure), 6 runs (96 to 99 atoms): 3,830 to 7,556 s each on 4 vCPUs (AMD EPYC, Intel Xeon).", "r²SCAN+rVV10 relaxation in VASP, 6 runs (96 to 99 atoms): 534 to 2,745 s each on 16 vCPUs (AMD EPYC, Intel Xeon).", "r²SCAN response to a field in VASP, 4 runs (96 to 99 atoms): 1,153 to 2,829 s each on 16 vCPUs (AMD EPYC, Intel Xeon).", "r²SCAN+rVV10 force constants in VASP, 4 runs (96 to 99 atoms): 999 to 1,407 s each on 16 vCPUs (AMD EPYC).", "r²SCAN+rVV10 elastic constants in VASP, 6 runs (96 to 99 atoms): 1,995 to 2,561 s each on 16 vCPUs (AMD EPYC, Intel Xeon).", "HSE06 levels in VASP, 4 runs (96 to 99 atoms): 240 to 453 s each on 16 vCPUs (AMD EPYC, Intel Xeon).", "r²SCAN optical spectrum in VASP, 4 runs (96 to 99 atoms): 808 to 1,225 s each on 16 vCPUs (AMD EPYC).", "r²SCAN response to a field in VASP (again, by damped steps, as the Born charges had missed their sum rule), 2 runs (96 atoms): 2,911 to 3,856 s each on 16 vCPUs (AMD EPYC, Intel Xeon)."]}